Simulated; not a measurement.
{"formula": "Sr2NdSbO6", "space_group": "P2_1/c", "property": "phonon spectrum", "method": {"name": "harmonic phonons by finite displacements in r²SCAN", "program": "Our DFT code for the forces and phonopy 4.13 for the interpolation, with our own scripts for the force constants and sums", "known_error": "In our tests of r²SCAN on insulators without moments, the highest optical frequency at Γ, without any longitudinal shift, was typically 1.3% from the measured one (91 crystals) and the entropy at 298 K 1.2% (62), with nine in ten within about 6 and 4%, but one soft polar mode was 30% too low."}, "notes": ["The force constants are from frozen waves at 8 distinct wavevectors, on a superlattice that is at least 11 Å across.", "The LO–TO splitting is from Born charges and ε∞ found by perturbation theory in our DFT code with r²SCAN.", "The sums over the modes are given whether or not the crystal survives to each temperature, and leave out anharmonicity and thermal expansion.", "The sums also lack the part of the 4f electrons that are held in the core.", "An instability between the calculated wavevectors could be missed, as could a weak one to a uniform strain.", "The Debye temperature is that of a Debye spectrum with the same mean frequency, and can lie far from the usual one, which rests on the sound waves.", "The dispersion's lines are in the reciprocal axes of the conventional cell, and run from Γ up to the wave that doubles the primitive cell. A point with * is interpolated, which is least sure for the lowest branches, and can make a real mode imaginary. At ζ = 0 the longitudinal modes have their shift for that direction.", "Wavevectors q are in the reciprocal axes of the conventional cell.", "Our tests of these vibrations against measurement had no crystal with a partly filled 4f shell in the core.", "The values leave out spin–orbit coupling.", "The remaining notes are on the crystal's structure and ground state.", "Nd is calculated as trivalent, with its 4f electrons held in the core, so their moment and levels are left out. Its PAW file is pslibrary's, regenerated with an added f projector that was set by agreement with VASP.", "The gap in r²SCAN is usually too narrow, but the 4f levels that are left out, above all Pr's and Tb's, can really lie inside a wide gap, and make the real one narrower still.", "The ground state's values with spin–orbit coupling are our DFT code's without it, plus the changes that VASP finds in r²SCAN, since our DFT code can't add it with our PAW files that hold 4f electrons in the core."], "caution": "The crystal's structure or ground state is in some doubt; see the notes after the results.", "structure": {"cell": {"a": 5.883, "b": 6, "c": 10.21, "beta": 124.8}, "sites": [["Sr", "4e", 0.2612, 0.0418, 0.75], ["Nd", "2a", 0, 0, 0], ["Sb", "2d", 0.5, 0, 0.5], ["O", "4e", 0.1817, 0.0314, 0.2716], ["O", "4e", 0.2735, 0.6894, 0.045], ["O", "4e", 0.3669, 0.2281, 0.0513]], "relaxed_in": "r²SCAN", "starting_structure": "a calculated one from the Open Quantum Materials Database"}, "values": {"has_imaginary_modes": false, "highest_frequency_cm-1": 718, "optical_frequencies_at_gamma_cm-1": [83, 88, 97, 106, 107, 112, 113, 120, 121, 125, 130, 138, 144, 145, 148, 156, 171, 177, 179, 181, 182, 195, 203, 203, 204, 244, 252, 256, 261, 269, 270, 300, 324, 329, 344, 345, 354, 368, 374, 381, 394, 400, 402, 433, 448, 545, 553, 555, 569, 570, 575, 580, 590, 592, 668, 709, 718], "frequencies_at_zone_boundary_cm-1": {"q = (0, 0, 1/2)": [55, 55, 60, 60, 96, 96, 108, 108, 113, 113, 120, 120, 131, 131, 138, 138, 149, 149, 162, 162, 181, 181, 191, 191, 202, 202, 205, 205, 245, 245, 262, 262, 269, 269, 315, 315, 335, 335, 359, 359, 384, 384, 395, 395, 418, 418, 437, 437, 547, 547, 556, 556, 572, 572, 591, 591, 685, 685, 714, 714], "q = (1/2, 0, 0)": [55, 58, 70, 78, 92, 93, 98, 103, 106, 110, 113, 121, 131, 137, 148, 152, 156, 162, 168, 171, 179, 185, 186, 188, 188, 192, 202, 203, 240, 247, 247, 251, 287, 289, 314, 323, 346, 354, 357, 359, 364, 369, 379, 389, 431, 431, 452, 454, 510, 512, 517, 521, 593, 600, 605, 608, 703, 703, 707, 708], "q = (0, 1/2, 1/2)": [60, 60, 80, 80, 90, 90, 93, 93, 101, 101, 126, 126, 141, 141, 161, 161, 164, 164, 174, 174, 180, 180, 184, 184, 188, 188, 202, 202, 236, 236, 261, 261, 287, 287, 324, 324, 353, 353, 366, 366, 370, 370, 383, 383, 424, 424, 438, 438, 512, 512, 522, 522, 596, 596, 610, 610, 702, 702, 709, 709], "q = (1/2, 1/2, 1/2)": [66, 66, 72, 72, 95, 95, 103, 103, 105, 105, 112, 112, 126, 126, 134, 134, 143, 143, 174, 174, 177, 177, 188, 188, 194, 194, 209, 209, 252, 252, 264, 264, 284, 284, 312, 312, 344, 344, 363, 363, 374, 374, 378, 378, 433, 433, 452, 452, 552, 552, 568, 568, 578, 578, 587, 587, 671, 671, 708, 708], "q = (1/2, 1/2, 0)": [67, 67, 82, 82, 90, 90, 96, 96, 102, 102, 116, 116, 129, 129, 133, 133, 158, 158, 168, 168, 181, 181, 184, 184, 200, 200, 206, 206, 241, 241, 279, 279, 285, 285, 315, 315, 343, 343, 356, 356, 374, 374, 380, 380, 438, 438, 445, 445, 529, 529, 569, 569, 583, 583, 589, 589, 685, 685, 706, 706], "q = (1/2, 0, 1/2)": [72, 72, 79, 79, 86, 86, 97, 97, 106, 106, 116, 116, 133, 133, 145, 145, 152, 152, 169, 169, 179, 179, 186, 186, 199, 199, 201, 201, 241, 241, 268, 268, 274, 274, 317, 317, 346, 346, 358, 358, 364, 364, 386, 386, 434, 434, 452, 452, 513, 513, 555, 555, 576, 576, 601, 601, 698, 698, 707, 707], "q = (0, 1/2, 0)": [74, 74, 83, 83, 85, 85, 99, 99, 106, 106, 116, 116, 127, 127, 156, 156, 160, 160, 166, 166, 181, 181, 185, 185, 194, 194, 213, 213, 239, 239, 258, 258, 291, 291, 317, 317, 341, 341, 366, 366, 380, 380, 387, 387, 419, 419, 438, 438, 521, 521, 554, 554, 576, 576, 606, 606, 699, 699, 706, 706]}, "dispersion_cm-1": {"(ζ, 0, 0)": {"ζ = 0": [0, 0, 0, 83, 89, 97, 106, 109, 112, 113, 120, 121, 125, 136, 138, 144, 148, 151, 156, 171, 177, 179, 181, 195, 201, 203, 203, 232, 244, 252, 256, 261, 269, 272, 300, 325, 329, 345, 347, 368, 372, 381, 394, 400, 402, 433, 446, 448, 545, 553, 555, 569, 570, 575, 587, 590, 668, 692, 709, 718], "ζ = 1/4*": [54, 59, 65, 78, 87, 91, 100, 108, 112, 115, 120, 123, 128, 134, 136, 142, 146, 158, 163, 163, 175, 180, 181, 184, 197, 203, 211, 223, 238, 249, 253, 265, 275, 281, 312, 322, 333, 343, 350, 364, 372, 377, 383, 395, 416, 436, 449, 451, 526, 528, 538, 544, 584, 589, 596, 598, 690, 693, 707, 716], "ζ = 1/2": [55, 58, 70, 78, 92, 93, 98, 103, 106, 110, 113, 121, 131, 137, 148, 152, 156, 162, 168, 171, 179, 185, 186, 188, 188, 192, 202, 203, 240, 247, 247, 251, 287, 289, 314, 323, 346, 354, 357, 359, 364, 369, 379, 389, 431, 431, 452, 454, 510, 512, 517, 521, 593, 600, 605, 608, 703, 703, 707, 708]}, "(0, ζ, 0)": {"ζ = 0": [0, 0, 0, 83, 88, 100, 106, 107, 112, 113, 121, 121, 125, 130, 138, 144, 145, 155, 156, 177, 179, 180, 181, 182, 203, 203, 204, 226, 245, 252, 257, 261, 269, 270, 305, 324, 344, 345, 354, 368, 374, 380, 394, 400, 402, 421, 433, 452, 545, 553, 555, 569, 572, 580, 585, 592, 668, 693, 709, 718], "ζ = 1/4*": [44, 50, 77, 82, 91, 93, 98, 105, 112, 117, 117, 122, 123, 128, 132, 142, 149, 157, 166, 172, 172, 182, 184, 193, 199, 200, 202, 225, 244, 244, 254, 267, 271, 286, 312, 319, 343, 344, 357, 368, 376, 376, 395, 397, 403, 423, 435, 446, 534, 535, 549, 565, 573, 579, 598, 599, 683, 695, 706, 717], "ζ = 1/2": [74, 74, 83, 83, 85, 85, 99, 99, 106, 106, 116, 116, 127, 127, 156, 156, 160, 160, 166, 166, 181, 181, 185, 185, 194, 194, 213, 213, 239, 239, 258, 258, 291, 291, 317, 317, 341, 341, 366, 366, 380, 380, 387, 387, 419, 419, 438, 438, 521, 521, 554, 554, 576, 576, 606, 606, 699, 699, 706, 706]}, "(0, 0, ζ)": {"ζ = 0": [0, 0, 0, 83, 88, 97, 106, 112, 113, 115, 120, 121, 125, 138, 140, 144, 146, 148, 156, 171, 177, 179, 182, 195, 203, 203, 204, 229, 244, 252, 256, 261, 270, 275, 300, 324, 329, 345, 354, 368, 373, 381, 394, 400, 402, 433, 433, 448, 545, 553, 555, 570, 571, 575, 590, 592, 668, 689, 709, 718], "ζ = 1/4*": [30, 32, 62, 74, 80, 96, 104, 108, 112, 113, 122, 126, 130, 136, 142, 143, 146, 149, 156, 167, 174, 179, 189, 195, 197, 204, 206, 220, 244, 253, 255, 263, 269, 273, 305, 323, 331, 340, 355, 364, 377, 385, 392, 400, 405, 428, 433, 444, 545, 552, 555, 564, 572, 573, 590, 591, 676, 688, 710, 717], "ζ = 1/2": [55, 55, 60, 60, 96, 96, 108, 108, 113, 113, 120, 120, 131, 131, 138, 138, 149, 149, 162, 162, 181, 181, 191, 191, 202, 202, 205, 205, 245, 245, 262, 262, 269, 269, 315, 315, 335, 335, 359, 359, 384, 384, 395, 395, 418, 418, 437, 437, 547, 547, 556, 556, 572, 572, 591, 591, 685, 685, 714, 714]}}, "density_of_states": {"bin_width_cm-1": 40, "percent_of_modes": [0, 5, 13, 11, 13, 5, 7, 5, 6, 8, 4, 3, 1, 5, 6, 1, 0, 6]}, "mean_frequency_cm-1": 301, "mean_frequency_by_element_cm-1": {"Sr": 129, "Nd": 153, "Sb": 244, "O": 392}, "debye_temperature_of_the_mean_frequency_K": 577, "widest_gap_cm-1": 58, "branch_groups": [{"branches": 34, "range_cm-1": [0, 293], "kinetic_energy_percent": {"O": 36, "Sr": 35, "Nd": 17, "Sb": 12}}, {"branches": 14, "range_cm-1": [300, 455], "kinetic_energy_percent": {"O": 86, "Sb": 11}}, {"branches": 8, "range_cm-1": [510, 610], "kinetic_energy_percent": {"O": 97}}, {"branches": 4, "range_cm-1": [668, 718], "kinetic_energy_percent": {"O": 96}}], "zero_point_energy_meV_per_atom": 55.9, "vibrational_free_energy_meV_per_atom": {"50 K": 56, "100 K": 53, "200 K": 41, "298 K": 21, "600 K": -80, "1000 K": -270}, "vibrational_entropy_J_per_K_mol_atoms": {"50 K": 1.9, "100 K": 6.8, "200 K": 16.2, "298 K": 23.7, "600 K": 39.3, "1000 K": 51.5}, "isochoric_heat_capacity_J_per_K_mol_atoms": {"50 K": 4.3, "100 K": 10.1, "200 K": 17.0, "298 K": 20.4, "600 K": 23.6, "1000 K": 24.4}, "isochoric_specific_heat_at_298_K_J_per_g_K": 0.379, "mean_on_site_force_constant_N_per_m": {"Sr": 105, "Nd": 248, "Sb": 569, "O": 174}, "rms_displacement_along_one_axis_at_298_K_Å": {"Sr": 0.089, "Nd": 0.067, "Sb": 0.055, "O": 0.094}, "rms_displacement_along_one_axis_at_0_K_Å": {"Sr": 0.042, "Nd": 0.031, "Sb": 0.028, "O": 0.06}, "rms_displacement_by_axis_at_298_K_Å": {"Sr": {"a": 0.088, "b": 0.087, "c": 0.089}, "Nd": {"a": 0.068, "b": 0.066, "c": 0.069}, "Sb": {"a": 0.055, "b": 0.054, "c": 0.054}, "O": {"a": 0.092, "b": 0.094, "c": 0.094}}}, "ground_state": {"method": "r²SCAN", "program": "our DFT code", "energy_above_hull_meV_per_atom": 0, "magnetic_order_without_4f_moments": "none"}, "notes_on_the_results": {"notes": ["The optical frequencies at Γ are without the shift of the longitudinal modes, which takes none above the highest.", "The zone's boundary is listed only where a wave doubles the cell. The softest mode there has 34% of its kinetic energy on Sr, 32% on Nd, 18% on O and 16% on Sb, and moves the atoms mostly along a.", "The remaining notes are on the crystal's structure and ground state.", "Learned potentials relaxed some other structures of this formula and put them higher, and DFT didn't calculate them, so one may still be lower."]}, "run_times": {"this_property": ["Our DFT code, r²SCAN single point, 37 runs (20 atoms, 32 k-points): 23 to 44 s each on 4 vCPUs (AMD EPYC), summing to 21 min.", "Our DFT code, r²SCAN single point, 108 runs (40 atoms, 16 k-points): 13 to 24 s each on 16 vCPUs (AMD EPYC), summing to 33 min.", "Our DFT code, r²SCAN DFPT permittivity and Born charges with their ground state (20 atoms, 36 k-points, 144-point k-mesh for the field's response in a reduced basis): 2.6 min on 16 vCPUs (AMD EPYC).", "phonopy, phonon spectrum and thermal properties from given force constants (20 atoms): 12 s on 4 vCPUs (Intel Xeon).", "phonopy, phonon density of states from given force constants (20 atoms): 4 s on 4 vCPUs (Intel Xeon).", "phonopy, phonon dispersion from given force constants (20 atoms): 2 s on 4 vCPUs (Intel Xeon).", "Together these used 11 vCPU-hours."]}}